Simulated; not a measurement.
{"formula": "TaRu2Te6", "space_group": "C2/m", "property": "electric field gradients and quadrupole couplings", "method": {"name": "r²SCAN+rVV10", "program": "dft", "known_error": "In our tests on 74 crystals, none a known magnet or with a U, 83 quadrupole couplings lay typically 10% from the measured ones, but small ones can be far off, and in four salts with nearly degenerate d orbitals Fe's Mössbauer splittings were mostly 1.6 to 3 times too large."}, "notes": ["The gradients are for atoms at rest. Vzz is the tensor's principal value of largest size. A coupling is the size of eQVzz/h, for the isotope's tabulated quadrupole moment Q (Stone, IAEA, INDC(NDS)-0833, 2021). A site's number counts its element's sites in the structure's order.", "Spin–orbit coupling is left out, which can move the gradients at and beside Ta and Te. In our tests it moved some heavy elements' by next to nothing, and Bi's in Bi₂Se₃ by over half.", "The gradients are those of the magnetic state, whose order, uneven filling of the orbitals or slight distortion can give a site a gradient or an asymmetry that the structure's symmetry forbids. Where it makes a site's atoms differ, the largest is given. An NQR line leaves out the hyperfine field of that order, which would split it."], "caution": "Some of these results are doubtful; see the notes after them.", "values": {"sites": {"Ru": {"Vzz_1e21_V_per_m2": 4.72, "asymmetry": 0.41, "Vzz_axis": "towards a neighbouring Te", "isotope": "101Ru", "quadrupole_coupling_size_MHz": 52.5, "highest_NQR_line_MHz": 15.3}, "Ta": {"Vzz_1e21_V_per_m2": -18.5, "asymmetry": 0.37, "isotope": "181Ta", "quadrupole_coupling_size_MHz": 1415, "highest_NQR_line_MHz": 299}, "Te1": {"Vzz_1e21_V_per_m2": -24.1, "asymmetry": 0.35}, "Te2": {"Vzz_1e21_V_per_m2": -20.2, "asymmetry": 0.32}, "Te3": {"Vzz_1e21_V_per_m2": -20.2, "asymmetry": 0.96}}}, "structure": {"cell": {"a": 14.239, "b": 3.756, "c": 10.38, "beta": 122.48}, "sites": [["Ru", "4i", 0.3598, 0, 0.7076], ["Ta", "2a", 0, 0, 0], ["Te", "4i", 0.0013, 0, 0.2689], ["Te", "4i", 0.3001, 0, 0.4106], ["Te", "4i", 0.3305, 0, 0.9314]], "relaxed_in": "r²SCAN+rVV10", "starting_structure": "a calculated one from the Open Quantum Materials Database"}, "ground_state": {"method": "r²SCAN+rVV10", "program": "dft", "energy_above_hull_meV_per_atom": 125, "magnetic_order": "ferromagnetic", "kind_of_order_is_decided_in_this_method": false}, "notes_on_the_results": {"notes": ["By Löwdin's projections, Ru's d orbitals hold 7.47 electrons, and dxy + dx²−y² − (dxz + dyz)/2 − dz² is +0.14, with z along the axis of Vzz. These counts move charge from anions to cations, so they compare only between sites with like neighbours, and to about 0.03 electron. A positive imbalance makes Vzz more positive, but uneven p orbitals, which aren't counted, often outweigh it.", "At Ta, Te1, Te2 and Te3, a coarser mesh of k-points may change the gradient by up to a quarter, or by 0.04 × 10²¹ V/m² where it is small.", "Where the asymmetry is near 1, Vzz's sign and axis say little.", "The remaining notes are on the crystal's structure and ground state.", "The magnetic order is undecided, since the lowest states are too close to rank with confidence. DFT often gives a metal weak moments that the real one lacks, so this one's may not be real."]}, "run_times": {"this_property": ["r²SCAN+rVV10 single point with electric field gradients, 2 runs (9 atoms, spin-polarised): 87 s (864 k-points) and 4.8 min (1,728 k-points) on 16 vCPUs.", "r²SCAN+rVV10 single point (9 atoms, 432 k-points, spin-polarised): 52 s on 16 vCPUs (AMD EPYC).", "Together these used 1.9 vCPU-hours."]}}